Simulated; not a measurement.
{"step": "Si–H + H in a bond of the channel → bare Si + H₂, in a cell of charge +1", "site": "a dangling bond on Si, backed by three C", "place": "0.7 Å into the 4H-SiC from interface 1, the Si face, (0001), of 4H-SiC under nitrided SiO₂", "stack": "nitrided SiO₂ on the polar faces of 4H-SiC", "series": ["H that takes the H off one passivated site (at H183, a dangling bond on Si, backed by three C) in a stack of nitrided SiO₂ on the polar faces of 4H-SiC, by that H", "the step X–H + H in a bond of the channel → bare X + H₂, in a cell of charge +1 (X is the site's own atom), at the dangling bonds in a stack of nitrided SiO₂ on the polar faces of 4H-SiC"], "model": "The clean cell has 283 atoms and is 11.1 × 11.1 Å in the plane. It repeats 15 Å of 4H-SiC and 12 Å of amorphous SiO₂, with no vacuum. In the plane the 4H-SiC has r²SCAN's lattice constant (a = 3.078 Å). The film is one small, fully bonded network of about 2.3 g/cm³, which stands in for the glass. It has five N atoms near interface 1, but its band edges and permittivity are taken as the pure oxide's. Interface 1 has six Si–O and five Si–N bonds to the film, with one C adatom on three Si. Interface 2 has three C–Si and three C–O bonds to the film, with eight threefold N atoms in place of C. The cell is one of 48 networks that were annealed by switching bonds under a model of springs, with three H atoms on chosen sorts of site. The learned potential PET-MAD relaxed the lowest, and r²SCAN chose among eight for a low energy, a clean gap, a small field in the channel and a usual density. The cell was aged until 47 anneals and pushes with PET-MAD proposed nothing that r²SCAN put 0.01 eV lower. r²SCAN then relaxed its atoms and its period. A real interface has many local structures, and this is only one.", "method": "Plane-wave PAW DFT in our DFT code, with waves that fade out about a cutoff of 510 eV and end at 561, the one k-point (¼, ¼, ¼) and 0.01 eV of Gaussian smearing. A model of springs sketched routes for this step, with its possible partners and the sides from which they meet. A learned potential followed those, and proposed 3 routes. The meta-GGA r²SCAN took a single point at each one's top, and relaxed the ends of each, with all atoms free in a fixed lattice. It ran a climbing-image nudged elastic band of five inner images on 3 of them, and the one with about the lowest top is given, with a preference for the named bonds and for low ends. The screened hybrid HSE06 then relaxed that route's ends and band again. The values in the double range-separated hybrid HISS are single points on HSE06's structures. A charge's periodic images are removed by this study's own solution of Komsa and Pasquarello's model for layered dielectrics. A band edge is the bulk's in the same functional, lined up by the potential in its layer. Every functional's start, top and end were solved with a search for lower electronic states. This is one step at one site of one model, and another mechanism can be lower. The energies have no vibrations, tunnelling or temperature.", "known_errors": "Against 10 measured activation energies of H₂'s reaction with dangling bonds and of the H's loss, with zero-point terms, HSE06 was 0.35 eV off on average (16% of their size). That missed our marks, but beat predicting no change between like cases. The others' mean misses were: HISS 0.36 eV (17%), r²SCAN 0.39 eV (18%). At the Si and Ge of a channel, its barriers counted from H₂ in the gas were on average 0.33 eV too low (21%), and its energies to free an H atom 0.48 eV too high (18%). Some of the measured barriers count from H₂ dissolved in the oxide, which could move that first error by 0.1 eV (6%) either way. Those are all in Si, SiGe, SiC or SiO₂, and no other material's, passivant's or step's energy was checked. In 162 cases drawn at random, a wider search from another seed found a top over 0.1 eV lower in r²SCAN for 11, by up to 1.05 eV (65% of its barrier). In 124 cases, VASP's r²SCAN barrier on the same structures differed by 0.01 eV on average (0.9%). A site alone was relaxed once from the clean stack's structure, with no search for lower forms. ", "notes": ["In HSE06 and r²SCAN H285 starts on C161 alone, and not midway in a bond."], "conventions": "The reaction energy is the end's less the start's. Each is this route's own local minimum, with the reactants or the products side by side, and their lowest form can lie well under it. Atoms keep their numbers in the clean stack, but for added ones and the site's own H, which follow those, and z runs across the layers. Each near atom is given in one periodic image, so a bond may cross the cell's edge. An IAO charge is an atom's charge in our DFT code's intrinsic atomic orbitals. This thin cell's gap is wider than the bulk's, so it can hold a carrier on atoms that it would leave in a thick layer.", "bonds_in_HSE06": {"broken": ["C161–H285", "Si177–H284"], "formed": ["H284–H285"]}, "barrier_eV": {"HSE06": 0.64, "HISS": 0.74, "r²SCAN": 0.59}, "reverse_barrier_eV": {"HSE06": 1.11, "HISS": 1.18, "r²SCAN": 1.09}, "reaction_energy_eV": {"HSE06": -0.47, "HISS": -0.43, "r²SCAN": -0.5}, "eV over the neutral dangling bond alone, H₂ in the gas and a hole at the valence edge of 4H-SiC": {"start": {"HSE06": -1.2, "HISS": -1.56, "r²SCAN": -0.74}, "top": {"HSE06": -0.56, "HISS": -0.82, "r²SCAN": -0.14}, "end": {"HSE06": -1.67, "HISS": -1.99, "r²SCAN": -1.24}}, "agreement_of_the_functionals": {"spread_of_the_barrier": "0.15 eV, or 23% of HSE06's barrier", "all_give_the_reaction_energy_one_sign": true}, "paths": {"HSE06": {"distance_along_it_angstrom": [0.0, 0.36, 0.74, 1.15, 1.56, 2.06, 2.43], "uncorrected_energy_eV": [0.0, 0.12, 0.63, 0.07, -0.3, -0.47, -0.49], "lengths_angstrom": {"C161–H285": [1.12, 1.15, 1.49, 1.92, 2.26, 2.59, 2.73], "Si174–H285": [2.02, 2.19, 2.39, 2.63, 2.87, 3.15, 3.3], "Si177–H284": [1.48, 1.49, 1.6, 1.8, 1.97, 2.08, 2.06], "H284–H285": [1.93, 1.54, 1.1, 0.8, 0.77, 0.77, 0.77]}}, "r²SCAN": {"distance_along_it_angstrom": [0.0, 0.36, 0.74, 1.15, 1.6, 1.97, 2.41], "uncorrected_energy_eV": [0.0, 0.12, 0.58, 0.04, -0.35, -0.48, -0.52], "lengths_angstrom": {"C161–H285": [1.12, 1.17, 1.49, 1.94, 2.3, 2.55, 2.76], "Si174–H285": [2.03, 2.2, 2.4, 2.64, 2.89, 3.11, 3.31], "Si177–H284": [1.48, 1.5, 1.6, 1.8, 1.99, 2.09, 2.11], "H284–H285": [1.93, 1.54, 1.11, 0.8, 0.77, 0.77, 0.77]}}}, "hydrogen's_vibrations_in_r²SCAN": {"moving_atoms_with_all_others_held": ["H284", "H285"], "harmonic_modes_per_cm": {"start": [641, 733, 794, 875, 2178, 2652], "top": ["1329i", 585, 985, 1073, 1752, 1879], "end": [291, 349, 408, 503, 756, 4004]}, "zero_point_energy_to_add_eV": {"barrier": {"H": -0.099, "D": -0.07}, "reverse_barrier": {"H": -0.002, "D": -0.002}, "reaction_energy": {"H": -0.097, "D": -0.068}}}, "rates": {"about": "Estimates as (kT/h) exp(−barrier/kT), with any zero-point term above, and with no entropy or tunnelling. They are for atoms that already lie as at that end, so the supply of a reactant isn't in them. A barrier under 0.15 eV has none, nor has a path with no top between its ends, or an end that is held or that lies over a dip. The isotope ratio is from the harmonic partition functions of the modes above. An error of 0.1 eV is a factor of 18 at 125 °C, and of 6 at 400 °C.", "forward at 125 °C": {"log10_per_second": {"HSE06": 6.1, "HISS": 4.8, "r²SCAN": 6.7}, "spread_in_decades": 1.9, "rate_over_that_with_D_for_every_moving_H": 2.6}, "forward at 400 °C": {"log10_per_second": {"HSE06": 9.1, "HISS": 8.3, "r²SCAN": 9.5}, "spread_in_decades": 1.2, "rate_over_that_with_D_for_every_moving_H": 1.9}, "reverse at 125 °C": {"log10_per_second": {"HSE06": -1.1, "HISS": -2.0, "r²SCAN": -0.9}, "spread_in_decades": 1.1, "rate_over_that_with_D_for_every_moving_H": 1.8}, "reverse at 400 °C": {"log10_per_second": {"HSE06": 4.9, "HISS": 4.3, "r²SCAN": 5.0}, "spread_in_decades": 0.7, "rate_over_that_with_D_for_every_moving_H": 1.8}}, "electrons_in_HSE06": {"gap of 4H-SiC, eV": 3.13, "start": {"iao_charges": {"H284": -0.1, "H285": 0.3, "Si177": 0.94, "C161": -1.06, "Si174": 1.29}}, "top": {"iao_charges": {"H284": -0.05, "H285": 0.25, "Si177": 1.04, "C161": -1.06, "Si174": 1.27}}, "end": {"iao_charges": {"H284": 0.08, "H285": 0.08, "Si177": 1.14, "C161": -1.05, "Si174": 1.27}, "localised orbitals over the valence edge of 4H-SiC": [{"eV": 2.79, "spin": "both", "filling": 0.0, "largest_shares": {"Si177": 0.25, "Si146": 0.05, "H284": 0.05, "H285": 0.05}}]}}, "ends_in_HSE06": {"start": [{"atom": "H284", "bonds_angstrom": {"Si177": 1.481}}, {"atom": "H285", "bonds_angstrom": {"C161": 1.122}}, {"atom": "Si177", "bonds_angstrom": {"H284": 1.481, "C163": 1.847, "C164": 1.858, "C161": 2.013}, "bond_angles_degrees": [99.8, 109.7, 110.1, 110.2, 111.5, 114.5]}, {"atom": "C161", "bonds_angstrom": {"H285": 1.122, "Si174": 1.947, "Si173": 1.972, "Si177": 2.013, "Si146": 2.089}}, {"atom": "Si174", "bonds_angstrom": {"O255": 1.631, "C156": 1.832, "C162": 1.849, "C161": 1.947}, "bond_angles_degrees": [101.8, 102.3, 110.9, 111.4, 112.2, 116.9]}], "end": [{"atom": "H284", "bonds_angstrom": {"H285": 0.773}}, {"atom": "H285", "bonds_angstrom": {"H284": 0.773}}, {"atom": "Si177", "bonds_angstrom": {"C163": 1.824, "C164": 1.828, "C161": 1.831}, "bond_angles_degrees": [115.6, 116.4, 118.0]}, {"atom": "C161", "bonds_angstrom": {"Si177": 1.831, "Si174": 1.889, "Si173": 1.939, "Si146": 1.986}, "bond_angles_degrees": [97.6, 104.6, 109.6, 112.9, 114.4, 115.8]}, {"atom": "Si174", "bonds_angstrom": {"O255": 1.632, "C156": 1.862, "C162": 1.87, "C161": 1.889}, "bond_angles_degrees": [100.8, 107.7, 111.4, 111.5, 112.0, 112.8]}]}, "near_atoms_in_HSE06_angstrom": {"start": {"H285": [-0.51, -0.05, -0.17], "H284": [1.21, 0.33, 0.61], "C161": [-0.64, -0.23, -1.27], "Si177": [1.25, 0.35, -0.87], "Si174": [-2.0, 1.1, -0.9], "Si173": [-1.07, -2.08, -0.75], "O255": [-2.14, 1.02, 0.72], "O241": [-1.05, -2.3, 0.89], "C164": [1.53, 2.08, -1.49], "C163": [2.44, -0.9, -1.53], "Si146": [-0.59, -0.17, -3.36], "C158": [0.32, -3.13, -1.42], "C162": [-1.46, 2.78, -1.47], "O232": [2.36, -2.48, 0.72], "Si195": [-3.49, 0.5, 1.49], "C156": [-3.66, 0.54, -1.45], "N186": [3.91, -0.16, 0.85], "Si210": [3.4, -1.62, 1.62], "O226": [2.63, -1.17, 2.93], "O251": [2.96, 2.79, 0.76], "Si179": [4.11, -0.37, -0.85], "Si180": [3.23, 2.62, -0.87], "Si149": [1.54, 2.07, -3.38], "Si148": [2.42, -0.9, -3.39], "Si147": [-1.46, 2.8, -3.36], "Si167": [-2.69, 4.05, -0.81], "Si141": [-3.62, 0.56, -3.34], "Si172": [-4.89, 1.81, -0.74]}, "top, those over 0.1 Å from the start": {"H285": [0.0, 0.0, 0.0], "H284": [0.92, 0.27, 0.55], "Si177": [1.21, 0.35, -1.02]}, "end, those over 0.1 Å from the start": {"H285": [0.78, 0.38, 0.89], "H284": [1.55, 0.42, 0.9], "Si177": [1.11, 0.33, -1.11]}}, "other_routes_in_r²SCAN": ["Its top lies 0.07 eV over the given one's.", "Its top lies 0.19 eV over the given one's."], "run_times": ["r²SCAN relaxation in our DFT code (283 atoms): 42 s on 16 vCPUs (AMD EPYC).", "r²SCAN single point with a search for lower states in our DFT code, 5 runs (282 to 284 atoms): 96 to 440 s each on 16 vCPUs (AMD EPYC, Intel Xeon).", "sketches of the reaction's routes from a model of springs: 2 s on 2 vCPUs (AMD EPYC).", "searches for saddles and their ends with a learned potential, and not DFT (284 atoms): 44 s on one shared H100.", "r²SCAN single point in our DFT code, 3 runs (284 atoms): 31 to 49 s each on 16 vCPUs (AMD EPYC).", "r²SCAN relaxation of a reaction's end in our DFT code, 7 runs (282 to 284 atoms): 48 to 238 s each on 16 vCPUs (AMD EPYC, Intel Xeon).", "r²SCAN elastic band in our DFT code, 3 runs (284 atoms): 459 to 509 s each on 16 vCPUs (AMD EPYC).", "HSE06 relaxation in our DFT code (283 atoms): 272 s on 16 vCPUs (AMD EPYC).", "HSE06 single point with a search for lower states in our DFT code (283 atoms): 34 s on one H100.", "HSE06 relaxation of a reaction's end in our DFT code, 2 runs (284 atoms): 328 to 389 s each on 16 vCPUs (AMD EPYC 9755, Intel Xeon 6975P-C).", "HSE06 elastic band in our DFT code (284 atoms): 3,089 s on 32 vCPUs (AMD EPYC 9755).", "HSE06 single point with a search for lower states in our DFT code, 3 runs (284 atoms): 434 to 921 s each on 32 vCPUs (AMD EPYC, Intel Xeon).", "HSE06 relaxation of a reaction's end in our DFT code (282 atoms): 18 s on one H200.", "HSE06 single point with a search for lower states in our DFT code (282 atoms): 27 s on one H200.", "HISS single point with a search for lower states in our DFT code, 3 runs (284 atoms): 974 to 1,055 s each on 32 vCPUs (Intel Xeon).", "HISS single point with a search for lower states in our DFT code, 2 runs (282 to 283 atoms): 48 to 56 s each on one H200.", "r²SCAN displacements of hydrogen in our DFT code, 3 runs (284 atoms): 524 to 629 s each on 16 vCPUs (Intel Xeon)."]}